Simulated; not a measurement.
{"formula": "Pb2ZrF8", "space_group": "Pnma", "property": "electronic permittivity and Born charges", "method": {"name": "HSE06 perturbation theory, with the ions held, on the structure from r²SCAN", "program": "dft", "known_error": "In our tests of HSE06 on 19 crystals without moments, the electronic permittivity was typically 2% from the measured one, and at worst 35% too low."}, "notes": ["The indices and the reflectance, at normal incidence, hold well below the gap and above the vibrations, and the polarisability is by Clausius and Mossotti's relation. A single permittivity is a mean over directions, and the single index and the reflectance follow from the mean electronic permittivity. The principal indices are listed lowest first, and the birefringence is their spread.", "Tensors have x along a and y in the plane of a and b, and a Born tensor is that of the atom at its site's listed position, with a row for each direction of the field. An element's sites are numbered in the structure's order.", "The values leave out spin–orbit coupling.", "The remaining notes are on the crystal's structure and ground state.", "The gap of a halide in r²SCAN is typically 25 to 35% too narrow, by our tests.", "With spin–orbit coupling a gap in r²SCAN is usually too narrow, so it needn't be nearer the real one than the gap without."], "caution": "Some of these results are doubtful; see the notes after them.", "values": {"electronic_permittivity": 2.96, "refractive_index": 1.72, "principal_refractive_indices": [1.702, 1.729, 1.73], "birefringence": 0.028, "reflectance_below_the_gap": 0.07, "electronic_polarisability_Å3_per_formula_unit": 14.4, "electronic_permittivity_tensor": [[2.9, 0, 0], [0, 2.99, 0], [0, 0, 2.99]], "born_charges_e": [{"site": "Pb1", "mean": 3.27, "tensor": [[3.18, 0, 0.09], [0, 3.41, 0], [0, 0, 3.24]]}, {"site": "Pb2", "mean": 3.29, "tensor": [[3.01, 0, 0.09], [0, 3.22, 0], [0.13, 0, 3.66]]}, {"site": "Zr", "mean": 4.71, "tensor": [[4.59, 0, 0.32], [0, 4.86, 0], [0.12, 0, 4.69]]}, {"site": "F1", "mean": -1.39, "tensor": [[-1.14, 0, -0.2], [0, -1.61, 0], [-0.22, 0, -1.42]]}, {"site": "F2", "mean": -1.41, "tensor": [[-1.38, 0, -0.15], [0, -1.21, 0], [-0.11, 0, -1.66]]}, {"site": "F3", "mean": -1.41, "tensor": [[-1.36, 0.43, -0.13], [0.41, -1.51, 0.09], [-0.08, 0.03, -1.36]]}, {"site": "F4", "mean": -1.41, "tensor": [[-1.42, -0.23, 0.02], [-0.29, -1.41, 0.2], [-0.05, 0.16, -1.39]]}, {"site": "F5", "mean": -1.42, "tensor": [[-1.34, -0.64, -0.08], [-0.64, -1.41, 0.16], [-0.07, 0.12, -1.5]]}]}, "structure": {"cell": {"a": 9.584, "b": 5.474, "c": 11.628}, "sites": [["Pb", "4c", 0.0313, 0.25, 0.1673], ["Pb", "4c", 0.151, 0.25, 0.5601], ["Zr", "4c", 0.2587, 0.25, 0.8598], ["F", "4c", 0.3517, 0.25, 0.0262], ["F", "4c", 0.3566, 0.25, 0.6862], ["F", "8d", 0.093, 0.0183, 0.3597], ["F", "8d", 0.1421, 0.0038, 0.9622], ["F", "8d", 0.1476, 0.0093, 0.7512]], "relaxed_in": "r²SCAN", "starting_structure": "a calculated one from the Materials Project"}, "ground_state": {"method": "r²SCAN", "program": "dft", "energy_above_hull_meV_per_atom": 4, "magnetic_order": "none"}, "notes_on_the_results": {"notes": ["The structure's stability wasn't tested in HSE06. In r²SCAN a vibration at Γ is imaginary, at 57i cm⁻¹.", "The remaining notes are on the crystal's structure and ground state.", "The ground state's band edges weren't searched for again with spin–orbit coupling, so its gap with that may be too wide."]}, "run_times": {"this_property": ["HSE06 single point (44 atoms, 4 k-points): 31 s on 16 vCPUs (Intel Xeon).", "HSE06 DFPT permittivity and Born charges with their ground state (44 atoms, 4 k-points, further k-points of its own for the field's response): 4.5 min on 16 vCPUs (Intel Xeon).", "Together these used 79 vCPU-minutes."]}}